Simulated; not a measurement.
{"formula": "Ba2HfO4", "space_group": "I4/mmm", "property": "electric field gradients and quadrupole couplings", "method": {"name": "r²SCAN", "program": "dft", "known_error": "In our tests on 74 crystals, 83 quadrupole couplings of various elements lay typically 10% from the measured ones, and within 25% four times in five, though small ones can be far off."}, "notes": ["The gradients are for atoms at rest. Vzz is the tensor's principal value of largest size. A coupling is the size of eQVzz/h, for the isotope's tabulated quadrupole moment Q (Stone, IAEA, INDC(NDS)-0833, 2021). A site's number counts its element's sites in the structure's order.", "Spin–orbit coupling is left out, which can move the gradients at and beside Hf. In our tests it moved some heavy elements' by next to nothing, and Bi's in Bi₂Se₃ by over half.", "The remaining notes are on the crystal's structure and ground state.", "The gap in r²SCAN is typically 20 to 30% too narrow, by our tests."], "structure": {"cell": {"a": 4.167, "c": 13.482}, "sites": [["Ba", "4e", 0, 0, 0.3523], ["Hf", "2a", 0, 0, 0], ["O", "4c", 0, 0.5, 0], ["O", "4e", 0, 0, 0.1561]], "relaxed_in": "r²SCAN", "starting_structure": "a calculated one from the Materials Project"}, "values": {"sites": {"Ba": {"Vzz_1e21_V_per_m2": -6.61, "asymmetry": 0.0, "isotope": "137Ba", "quadrupole_coupling_size_MHz": 37.7, "highest_NQR_line_MHz": 18.9}, "Hf": {"Vzz_1e21_V_per_m2": -3.72, "asymmetry": 0.0, "isotope": "177Hf", "quadrupole_coupling_size_MHz": 303, "highest_NQR_line_MHz": 65.0}, "O1": {"Vzz_1e21_V_per_m2": 0.54, "asymmetry": 0.24, "Vzz_axis": "at right angles to c", "isotope": "17O", "quadrupole_coupling_size_MHz": 0.336, "highest_NQR_line_MHz": 0.1}, "O2": {"Vzz_1e21_V_per_m2": -1.79, "asymmetry": 0.0, "Vzz_axis": "along c (towards a neighbouring Hf)", "isotope": "17O", "quadrupole_coupling_size_MHz": 1.11, "highest_NQR_line_MHz": 0.332}}}, "ground_state": {"method": "r²SCAN", "program": "dft", "energy_above_hull_meV_per_atom": 0, "magnetic_order": "none"}, "notes_on_the_results": {"notes": ["By Löwdin's projections, O1's p orbital along the axis of Vzz holds 1.66 electrons, and the two across it 1.67 each on average; O2's p orbital along the axis of Vzz holds 1.68 electrons, and the two across it 1.66 each on average. These counts move charge from anions to cations, so they compare only between sites with like neighbours, and to about 0.03 electron. So small an imbalance says little about the gradient."]}, "run_times": {"this_property": ["r²SCAN single point with electric field gradients (7 atoms, 400 k-points): 7 s on 4 vCPUs (AMD EPYC).", "r²SCAN single point (7 atoms, 400 k-points): 10 s on 4 vCPUs (AMD EPYC).", "Together these used 68 vCPU-seconds."]}}